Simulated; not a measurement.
{"material": "amorphous Si₀.₈Sm₀.₂O₁.₉ on 4H-SiC", "family": "amorphous insulators on GaN and silicon carbide", "design": {"channel": "4H-SiC", "host": "Si", "guest": "Sm", "share": 0.2, "nitrogen": 0}, "what": "one periodic stack of amorphous Si₀.₈Sm₀.₂O₁.₉ and 4H-SiC(0001), with two interfaces", "formula": "Sm8C120H24O88Si152", "method": "Quenched from the melt with the learned potential PET-MAD, and partly relaxed in r²SCAN (our DFT code) with the channel's inner planes held. The barriers use this stack's line-up, HSE06 edges for the channel, and dielectric-dependent PBE0 edges for the vibrating glass. The channel is two mirrored halves, whose backs are capped with hydrogen and face each other across a gap.", "check_against_measurements": {"summary": "Barriers for holes were compared with 18 photoemission values from three groups, mostly of simple oxides on GaN. A change of insulator within one group's values was 0.63 eV off, against 1.03 eV for predicting no change, but among the metal oxides alone it was hardly better than predicting no change. Barriers for electrons failed the same check (1.6 eV off, no better than no change), and oxynitrides, the interface's own dipole and the other properties are unchecked.", "properties": {"barrier for holes": {"bar": "missed, with an error in a change of 0.63 eV, where 0.5 was allowed and predicting no change gives 1.03", "least_change_taken_as_resolved": "0.65 eV"}}, "failed": {"barrier for electrons": "an error in a change of 1.63 eV, against a bar of 0.50 and 1.60 for predicting no change"}}, "known_limit": "Against 12 measured cases on GaN and SiC, ten of this method's conduction edges were within about 0.8 eV, as often high as low. MgO's was about 3 eV too low, and that of an oxide of Al and Ti 1.5 eV too high. So a change in the barrier for electrons between insulators was no better than predicting none. Where our DFT code holds a lanthanide's 4f shell in the core, it uses pslibrary's PAW files with an added f projector. That projector was set by agreement with VASP, so a repeat in VASP isn't wholly independent.", "caveats": ["The learned potential treated Sm as Y. DFT has Sm with its 4f shell in the core, so the edges leave out any 4f levels.", "By our own rule, a cell is partly crystallised if its cations' strongest Bragg peak is over half a perfect crystal's. Glassy ones have 0.15 to 0.4 of it, and some lie between.", "The hybrid's gaps of these glasses can miss those of real films by about 2 eV either way. Silica's is 9.9 eV against a measured 8.9 (Afanas'ev and Stesmans, 2000), and MgO's barriers on GaN are 2.3 eV for holes and 0.1 for electrons, against a measured 1.2 and 2.8 (Supardan and colleagues, 2019)."], "against_photoemission": "This very pair wasn't compared. In the check's SiO₂ on 4H-SiC, the insulator's conduction edge over the channel's valence edge is 0.13 eV above one group's measured value, and the barrier for holes is 0.88 eV above one group's measured value. This design may miss by another amount.", "quench_ps": 13.8, "partly_crystallised": false, "strongest_bragg_peak_of_the_cations": 0.224, "barriers_ev": {"electrons": 2.066, "holes": 2.99}, "r2scan_gap_at_one_k_point_ev": 2.676, "largest_force_left_ev_angstrom": 0.108, "structure_from_learned_potential": {"lattice_angstrom": [[9.228, 5.328, 0.0], [-9.228, 5.328, 0.0], [0.0, 0.0, 46.903]], "sites_fractional": [["Si", 0.002, 0.5008, 0.584], ["Si", 0.1725, 0.845, 0.5883], ["Si", 0.0015, 0.0022, 0.5851], ["Si", 0.1664, 0.3336, 0.5819], ["Si", 0.3347, 0.6688, 0.5846], ["Si", 0.3325, 0.172, 0.5847], ["Si", 0.503, 0.5099, 0.5853], ["Si", 0.6755, 0.8408, 0.5843], ["Si", 0.5003, 0.0027, 0.5849], ["Si", 0.6651, 0.3344, 0.5842], ["Si", 0.839, 0.6657, 0.5839], ["Si", 0.8358, 0.1724, 0.583], ["C", 0.1684, 0.6728, 0.5731], ["C", 0.3357, 0.005, 0.5714], ["C", 0.1646, 0.1662, 0.5703], ["C", 0.3347, 0.5025, 0.5708], ["C", 0.5039, 0.8353, 0.5718], ["C", 0.501, 0.3404, 0.5718], ["C", 0.6725, 0.6717, 0.5716], ["C", 0.8376, 0.0058, 0.5709], ["C", 0.6675, 0.1688, 0.571], ["C", 0.8347, 0.4988, 0.5707], ["C", 0.0031, 0.8365, 0.572], ["C", 0.001, 0.3364, 0.5692], ["Si", 0.167, 0.6685, 0.5315], ["Si", 0.3332, 0.0004, 0.5313], ["Si", 0.1658, 0.1657, 0.5304], ["Si", 0.3338, 0.5005, 0.5305], ["Si", 0.5006, 0.8336, 0.531], ["Si", 0.5, 0.3347, 0.5311], ["Si", 0.6676, 0.6674, 0.5308], ["Si", 0.8343, 0.001, 0.5304], ["Si", 0.6665, 0.167, 0.5306], ["Si", 0.8335, 0.4995, 0.5305], ["Si", 0.0012, 0.8343, 0.5313], ["Si", 0.9998, 0.3338, 0.5298], ["C", 0.1667, 0.5, 0.5173], ["C", 0.3333, 0.8333, 0.5173], ["C", 0.1667, 1.0, 0.5173], ["C", 0.3333, 0.3333, 0.5173], ["C", 0.5, 0.6667, 0.5173], ["C", 0.5, 0.1667, 0.5173], ["C", 0.6667, 0.5, 0.5173], ["C", 0.8333, 0.8333, 0.5173], ["C", 0.6667, 1.0, 0.5173], ["C", 0.8333, 0.3333, 0.5173], ["C", 0.0, 0.6667, 0.5173], ["C", 0.0, 0.1667, 0.5173], ["Si", 0.1667, 0.5, 0.4769], ["Si", 0.3333, 0.8333, 0.4769], ["Si", 0.1667, 1.0, 0.4769], ["Si", 0.3333, 0.3333, 0.4769], ["Si", 0.5, 0.6667, 0.4769], ["Si", 0.5, 0.1667, 0.4769], ["Si", 0.6667, 0.5, 0.4769], ["Si", 0.8333, 0.8333, 0.4769], ["Si", 0.6667, 1.0, 0.4769], ["Si", 0.8333, 0.3333, 0.4769], ["Si", 0.0, 0.6667, 0.4769], ["Si", 0.0, 0.1667, 0.4769], ["C", 0.1667, 0.6667, 0.4635], ["C", 0.3333, 0.0, 0.4635], ["C", 0.1667, 0.1667, 0.4635], ["C", 0.3333, 0.5, 0.4635], ["C", 0.5, 0.8333, 0.4635], ["C", 0.5, 0.3333, 0.4635], ["C", 0.6667, 0.6667, 0.4635], ["C", 0.8333, 0.0, 0.4635], ["C", 0.6667, 0.1667, 0.4635], ["C", 0.8333, 0.5, 0.4635], ["C", 0.0, 0.8333, 0.4635], ["C", 0.0, 0.3333, 0.4635], ["Si", 0.1667, 0.6667, 0.4232], ["Si", 0.3333, 0.0, 0.4232], ["Si", 0.1667, 0.1667, 0.4232], ["Si", 0.3333, 0.5, 0.4232], ["Si", 0.5, 0.8333, 0.4232], ["Si", 0.5, 0.3333, 0.4232], ["Si", 0.6667, 0.6667, 0.4232], ["Si", 0.8333, 0.0, 0.4232], ["Si", 0.6667, 0.1667, 0.4232], ["Si", 0.8333, 0.5, 0.4232], ["Si", 0.0, 0.8333, 0.4232], ["Si", 0.0, 0.3333, 0.4232], ["C", 1.0, 0.5, 0.4099], ["C", 0.1667, 0.8333, 0.4099], ["C", 0.0, 0.0, 0.4099], ["C", 0.1667, 0.3333, 0.4099], ["C", 0.3333, 0.6667, 0.4099], ["C", 0.3333, 0.1667, 0.4099], ["C", 0.5, 0.5, 0.4099], ["C", 0.6667, 0.8333, 0.4099], ["C", 0.5, 1.0, 0.4099], ["C", 0.6667, 0.3333, 0.4099], ["C", 0.8333, 0.6667, 0.4099], ["C", 0.8333, 0.1667, 0.4099], ["Si", 1.0, 0.5, 0.3695], ["Si", 0.1667, 0.8333, 0.3695], ["Si", 0.0, 0.0, 0.3695], ["Si", 0.1667, 0.3333, 0.3695], ["Si", 0.3333, 0.6667, 0.3695], ["Si", 0.3333, 0.1667, 0.3695], ["Si", 0.5, 0.5, 0.3695], ["Si", 0.6667, 0.8333, 0.3695], ["Si", 0.5, 1.0, 0.3695], ["Si", 0.6667, 0.3333, 0.3695], ["Si", 0.8333, 0.6667, 0.3695], ["Si", 0.8333, 0.1667, 0.3695], ["C", 0.1667, 0.6667, 0.3561], ["C", 0.3333, 0.0, 0.3561], ["C", 0.1667, 0.1667, 0.3561], ["C", 0.3333, 0.5, 0.3561], ["C", 0.5, 0.8333, 0.3561], ["C", 0.5, 0.3333, 0.3561], ["C", 0.6667, 0.6667, 0.3561], ["C", 0.8333, 0.0, 0.3561], ["C", 0.6667, 0.1667, 0.3561], ["C", 0.8333, 0.5, 0.3561], ["C", 0.0, 0.8333, 0.3561], ["C", 0.0, 0.3333, 0.3561], ["H", 0.1667, 0.6667, 0.3333], ["H", 0.3333, 0.0, 0.3333], ["H", 0.1667, 0.1667, 0.3333], ["H", 0.3333, 0.5, 0.3333], ["H", 0.5, 0.8333, 0.3333], ["H", 0.5, 0.3333, 0.3333], ["H", 0.6667, 0.6667, 0.3333], ["H", 0.8333, 0.0, 0.3333], ["H", 0.6667, 0.1667, 0.3333], ["H", 0.8333, 0.5, 0.3333], ["H", 0.0, 0.8333, 0.3333], ["H", 0.0, 0.3333, 0.3333], ["Si", 0.9934, 0.4991, 0.9984], ["Si", 0.1667, 0.839, 0.9987], ["Si", 0.9953, 0.9972, 0.0012], ["Si", 0.1597, 0.3324, 0.999], ["Si", 0.3363, 0.6647, 0.0008], ["Si", 0.3288, 0.1666, 0.0004], ["Si", 0.4873, 0.4937, 0.0002], ["Si", 0.666, 0.8424, 0.0005], ["Si", 0.495, 0.9988, 0.002], ["Si", 0.6701, 0.338, 0.9985], ["Si", 0.8222, 0.6648, 0.0], ["Si", 0.8315, 0.1694, 0.0017], ["C", 0.166, 0.6682, 0.0105], ["C", 0.3299, 0.0012, 0.0141], ["C", 0.1623, 0.1665, 0.0132], ["C", 0.326, 0.4958, 0.0145], ["C", 0.4983, 0.8343, 0.0145], ["C", 0.4993, 0.3332, 0.0122], ["C", 0.6574, 0.6678, 0.0124], ["C", 0.8325, 0.0026, 0.0145], ["C", 0.6635, 0.1682, 0.0133], ["C", 0.8315, 0.5034, 0.0134], ["C", 0.9956, 0.8297, 0.0129], ["C", 0.9965, 0.3359, 0.0135], ["Si", 0.1662, 0.6668, 0.0527], ["Si", 0.3324, 0.0001, 0.054], ["Si", 0.166, 0.167, 0.0536], ["Si", 0.3319, 0.4989, 0.0541], ["Si", 0.4999, 0.8332, 0.0543], ["Si", 0.5002, 0.3333, 0.0532], ["Si", 0.6647, 0.6669, 0.0534], ["Si", 0.8334, 0.0005, 0.0543], ["Si", 0.6662, 0.1675, 0.0537], ["Si", 0.8332, 0.5006, 0.0535], ["Si", 0.9995, 0.8322, 0.0535], ["Si", 0.9998, 0.3342, 0.0536], ["C", 0.1667, 0.5, 0.067], ["C", 0.3333, 0.8333, 0.067], ["C", 0.1667, 1.0, 0.067], ["C", 0.3333, 0.3333, 0.067], ["C", 0.5, 0.6667, 0.067], ["C", 0.5, 0.1667, 0.067], ["C", 0.6667, 0.5, 0.067], ["C", 0.8333, 0.8333, 0.067], ["C", 0.6667, 1.0, 0.067], ["C", 0.8333, 0.3333, 0.067], ["C", 0.0, 0.6667, 0.067], ["C", 0.0, 0.1667, 0.067], ["Si", 0.1667, 0.5, 0.1074], ["Si", 0.3333, 0.8333, 0.1074], ["Si", 0.1667, 1.0, 0.1074], ["Si", 0.3333, 0.3333, 0.1074], ["Si", 0.5, 0.6667, 0.1074], ["Si", 0.5, 0.1667, 0.1074], ["Si", 0.6667, 0.5, 0.1074], ["Si", 0.8333, 0.8333, 0.1074], ["Si", 0.6667, 1.0, 0.1074], ["Si", 0.8333, 0.3333, 0.1074], ["Si", 0.0, 0.6667, 0.1074], ["Si", 0.0, 0.1667, 0.1074], ["C", 0.1667, 0.6667, 0.1208], ["C", 0.3333, 0.0, 0.1208], ["C", 0.1667, 0.1667, 0.1208], ["C", 0.3333, 0.5, 0.1208], ["C", 0.5, 0.8333, 0.1208], ["C", 0.5, 0.3333, 0.1208], ["C", 0.6667, 0.6667, 0.1208], ["C", 0.8333, 0.0, 0.1208], ["C", 0.6667, 0.1667, 0.1208], ["C", 0.8333, 0.5, 0.1208], ["C", 0.0, 0.8333, 0.1208], ["C", 0.0, 0.3333, 0.1208], ["Si", 0.1667, 0.6667, 0.1611], ["Si", 0.3333, 0.0, 0.1611], ["Si", 0.1667, 0.1667, 0.1611], ["Si", 0.3333, 0.5, 0.1611], ["Si", 0.5, 0.8333, 0.1611], ["Si", 0.5, 0.3333, 0.1611], ["Si", 0.6667, 0.6667, 0.1611], ["Si", 0.8333, 0.0, 0.1611], ["Si", 0.6667, 0.1667, 0.1611], ["Si", 0.8333, 0.5, 0.1611], ["Si", 0.0, 0.8333, 0.1611], ["Si", 0.0, 0.3333, 0.1611], ["C", 1.0, 0.5, 0.1744], ["C", 0.1667, 0.8333, 0.1744], ["C", 0.0, 0.0, 0.1744], ["C", 0.1667, 0.3333, 0.1744], ["C", 0.3333, 0.6667, 0.1744], ["C", 0.3333, 0.1667, 0.1744], ["C", 0.5, 0.5, 0.1744], ["C", 0.6667, 0.8333, 0.1744], ["C", 0.5, 1.0, 0.1744], ["C", 0.6667, 0.3333, 0.1744], ["C", 0.8333, 0.6667, 0.1744], ["C", 0.8333, 0.1667, 0.1744], ["Si", 1.0, 0.5, 0.2147], ["Si", 0.1667, 0.8333, 0.2147], ["Si", 0.0, 0.0, 0.2147], ["Si", 0.1667, 0.3333, 0.2147], ["Si", 0.3333, 0.6667, 0.2147], ["Si", 0.3333, 0.1667, 0.2147], ["Si", 0.5, 0.5, 0.2147], ["Si", 0.6667, 0.8333, 0.2147], ["Si", 0.5, 1.0, 0.2147], ["Si", 0.6667, 0.3333, 0.2147], ["Si", 0.8333, 0.6667, 0.2147], ["Si", 0.8333, 0.1667, 0.2147], ["C", 0.1667, 0.6667, 0.2282], ["C", 0.3333, 0.0, 0.2282], ["C", 0.1667, 0.1667, 0.2282], ["C", 0.3333, 0.5, 0.2282], ["C", 0.5, 0.8333, 0.2282], ["C", 0.5, 0.3333, 0.2282], ["C", 0.6667, 0.6667, 0.2282], ["C", 0.8333, 0.0, 0.2282], ["C", 0.6667, 0.1667, 0.2282], ["C", 0.8333, 0.5, 0.2282], ["C", 0.0, 0.8333, 0.2282], ["C", 0.0, 0.3333, 0.2282], ["H", 0.1667, 0.6667, 0.251], ["H", 0.3333, 0.0, 0.251], ["H", 0.1667, 0.1667, 0.251], ["H", 0.3333, 0.5, 0.251], ["H", 0.5, 0.8333, 0.251], ["H", 0.5, 0.3333, 0.251], ["H", 0.6667, 0.6667, 0.251], ["H", 0.8333, 0.0, 0.251], ["H", 0.6667, 0.1667, 0.251], ["H", 0.8333, 0.5, 0.251], ["H", 0.0, 0.8333, 0.251], ["H", 0.0, 0.3333, 0.251], ["Si", 0.4153, 0.573, 0.9448], ["Si", 0.1228, 0.6702, 0.8107], ["O", 0.4167, 0.6024, 0.7384], ["O", 0.5252, 0.7537, 0.6622], ["O", 0.4213, 0.233, 0.878], ["O", 0.2057, 0.341, 0.7611], ["O", 0.3182, 0.408, 0.8604], ["O", 0.0506, 0.6834, 0.7221], ["O", 0.572, 0.6554, 0.9287], ["O", 0.8942, 0.5098, 0.8682], ["Si", 0.1771, 0.1371, 0.8192], ["Si", 0.4693, 0.9629, 0.9335], ["O", 0.0896, 0.2196, 0.8324], ["Sm", 0.0339, 0.3196, 0.9258], ["O", 0.8098, 0.2445, 0.7686], ["O", 0.6596, 0.3169, 0.7153], ["Si", 0.3116, 0.6755, 0.8987], ["O", 0.369, 0.6615, 0.9668], ["O", 0.5104, 0.5472, 0.62], ["O", 0.6353, 0.0284, 0.9232], ["O", 0.2863, 0.7416, 0.825], ["Si", 0.1526, 0.778, 0.7482], ["O", 0.9788, 0.9755, 0.967], ["O", 0.7759, 0.0376, 0.8187], ["O", 0.4307, 0.357, 0.734], ["O", 0.0421, 0.3375, 0.664], ["O", 0.1346, 0.6819, 0.7765], ["Si", 0.7801, 0.284, 0.7008], ["O", 0.9335, 0.4261, 0.7057], ["O", 0.6812, 0.879, 0.9656], ["O", 0.6951, 0.4907, 0.6628], ["Si", 0.4201, 0.0029, 0.722], ["O", 0.978, 0.6374, 0.6682], ["O", 0.3133, 0.0562, 0.7106], ["O", 0.7746, 0.2583, 0.8454], ["O", 0.7899, 0.652, 0.9656], ["O", 0.9887, 0.9936, 0.6214], ["Si", 0.9938, 0.8385, 0.8436], ["O", 0.04, 0.0533, 0.6957], ["O", 0.7656, 0.8338, 0.7851], ["O", 0.8496, 0.6474, 0.6182], ["Si", 0.9615, 0.9545, 0.9326], ["O", 0.3823, 0.0422, 0.9238], ["O", 0.9573, 0.6153, 0.9228], ["O", 0.1926, 0.5931, 0.6885], ["O", 0.2165, 0.3685, 0.7088], ["Sm", 0.6456, 0.3426, 0.8837], ["O", 0.4136, 0.7167, 0.8713], ["O", 0.7318, 0.2628, 0.6666], ["Si", 0.0032, 0.6461, 0.89], ["O", 0.1447, 0.3278, 0.6165], ["O", 0.7051, 0.8625, 0.6198], ["O", 0.5065, 0.0034, 0.6191], ["Si", 0.9352, 0.4112, 0.8477], ["O", 0.4687, 0.2037, 0.6628], ["O", 0.7072, 0.5775, 0.7352], ["O", 0.1505, 0.3344, 0.9647], ["O", 0.8866, 0.0543, 0.9256], ["Sm", 0.1764, 0.1152, 0.7367], ["Si", 0.0071, 0.3313, 0.6303], ["Si", 0.4442, 0.7994, 0.841], ["O", 0.1276, 0.0002, 0.8405], ["O", 0.3488, 0.2457, 0.8233], ["Si", 0.8331, 0.4555, 0.9399], ["O", 0.5891, 0.1326, 0.8026], ["O", 0.3425, 0.6623, 0.6195], ["O", 0.8442, 0.7989, 0.9205], ["Si", 0.4244, 0.3393, 0.8528], ["O", 0.8273, 0.165, 0.9664], ["O", 0.3147, 0.1556, 0.9657], ["Sm", 0.8433, 0.8005, 0.7468], ["O", 0.1028, 0.2256, 0.8936], ["O", 0.8414, 0.7829, 0.6609], ["O", 0.0511, 0.3899, 0.8657], ["O", 0.6987, 0.4946, 0.9218], ["O", 0.314, 0.1812, 0.6181], ["O", 0.8549, 0.1887, 0.619], ["O", 0.8276, 0.0135, 0.6656], ["Si", 0.8408, 0.6352, 0.6523], ["Si", 0.6237, 0.3218, 0.6524], ["O", 0.8056, 0.1486, 0.7066], ["O", 0.3818, 0.8023, 0.9218], ["Si", 0.3252, 0.4322, 0.7374], ["Si", 0.882, 0.0401, 0.7052], ["Si", 0.1441, 0.3043, 0.8636], ["O", 0.0181, 0.4947, 0.8186], ["O", 0.7428, 0.8742, 0.7136], ["Si", 0.1933, 0.4416, 0.6807], ["O", 0.0028, 0.7826, 0.8755], ["O", 0.5363, 0.9771, 0.8473], ["Si", 0.6444, 0.2044, 0.7709], ["O", 0.533, 0.0845, 0.748], ["O", 0.0272, 0.7404, 0.8215], ["Sm", 0.5098, 0.769, 0.7084], ["O", 0.9713, 0.4833, 0.9637], ["O", 0.5618, 0.7709, 0.8245], ["O", 0.4529, 0.4718, 0.9656], ["O", 0.8398, 0.8344, 0.8386], ["Si", 0.0379, 0.5878, 0.6949], ["O", 0.487, 0.9831, 0.9676], ["O", 0.5001, 0.966, 0.6962], ["O", 0.1159, 0.0951, 0.7877], ["Si", 0.4362, 0.6181, 0.6405], ["Si", 0.7199, 0.6476, 0.9339], ["Sm", 0.9836, 0.2056, 0.7787], ["Si", 0.6079, 0.4066, 0.7374], ["Si", 0.748, 0.0243, 0.9456], ["O", 0.3341, 0.4861, 0.6618], ["Si", 0.2485, 0.0201, 0.9438], ["O", 0.6193, 0.3427, 0.7683], ["O", 0.1792, 0.8697, 0.6225], ["O", 0.9996, 0.4724, 0.6191], ["Sm", 0.244, 0.0491, 0.6535], ["O", 0.9439, 0.0686, 0.7413], ["O", 0.5954, 0.4544, 0.8513], ["Si", 0.8442, 0.9119, 0.642], ["O", 0.1236, 0.0068, 0.9224], ["O", 0.0898, 0.8864, 0.7529], ["O", 0.319, 0.842, 0.7374], ["O", 0.66, 0.3305, 0.6188], ["Si", 0.7352, 0.8612, 0.8167], ["O", 0.6972, 0.3553, 0.9643], ["O", 0.159, 0.654, 0.8883], ["O", 0.1824, 0.8716, 0.9639], ["Si", 0.6688, 0.1009, 0.8281], ["O", 0.294, 0.5343, 0.9182], ["O", 0.8311, 0.337, 0.9175], ["Sm", 0.6242, 0.0146, 0.6549]]}, "structure_after_r2scan": {"lattice_angstrom": [[9.228, 5.328, 0.0], [-9.228, 5.328, 0.0], [0.0, 0.0, 46.903]], "sites_fractional": [["Si", 0.0017, 0.4978, 0.5839], ["Si", 0.1711, 0.8402, 0.5876], ["Si", 0.0014, 0.9988, 0.5844], ["Si", 0.1664, 0.331, 0.5819], ["Si", 0.3342, 0.6659, 0.5843], ["Si", 0.3327, 0.1693, 0.5849], ["Si", 0.5024, 0.5066, 0.5849], ["Si", 0.6749, 0.8381, 0.5839], ["Si", 0.4988, 0.9993, 0.5841], ["Si", 0.6656, 0.3313, 0.5842], ["Si", 0.8383, 0.6621, 0.5837], ["Si", 0.8358, 0.1693, 0.5827], ["C", 0.168, 0.6694, 0.5728], ["C", 0.3346, 0.0024, 0.5711], ["C", 0.1652, 0.1643, 0.5703], ["C", 0.3342, 0.4998, 0.5706], ["C", 0.5033, 0.8324, 0.5715], ["C", 0.5016, 0.3378, 0.5719], ["C", 0.6723, 0.6691, 0.5716], ["C", 0.8374, 0.0032, 0.5706], ["C", 0.6674, 0.1662, 0.5709], ["C", 0.8344, 0.496, 0.5706], ["C", 0.0018, 0.8329, 0.5717], ["C", 0.0011, 0.3338, 0.5691], ["Si", 0.1668, 0.6677, 0.5315], ["Si", 0.333, 0.0002, 0.5311], ["Si", 0.1659, 0.1654, 0.5304], ["Si", 0.3336, 0.4998, 0.5305], ["Si", 0.5006, 0.8329, 0.5309], ["Si", 0.5001, 0.3343, 0.5312], ["Si", 0.6677, 0.667, 0.5309], ["Si", 0.8342, 0.0006, 0.5304], ["Si", 0.6666, 0.1666, 0.5306], ["Si", 0.8336, 0.499, 0.5305], ["Si", 0.0009, 0.8335, 0.5311], ["Si", 0.9998, 0.3334, 0.5298], ["C", 0.1667, 0.5, 0.5173], ["C", 0.3333, 0.8333, 0.5173], ["C", 0.1667, 1.0, 0.5173], ["C", 0.3333, 0.3333, 0.5173], ["C", 0.5, 0.6667, 0.5173], ["C", 0.5, 0.1667, 0.5173], ["C", 0.6667, 0.5, 0.5173], ["C", 0.8333, 0.8333, 0.5173], ["C", 0.6667, 1.0, 0.5173], ["C", 0.8333, 0.3333, 0.5173], ["C", 0.0, 0.6667, 0.5173], ["C", 0.0, 0.1667, 0.5173], ["Si", 0.1667, 0.5, 0.4769], ["Si", 0.3333, 0.8333, 0.4769], ["Si", 0.1667, 1.0, 0.4769], ["Si", 0.3333, 0.3333, 0.4769], ["Si", 0.5, 0.6667, 0.4769], ["Si", 0.5, 0.1667, 0.4769], ["Si", 0.6667, 0.5, 0.4769], ["Si", 0.8333, 0.8333, 0.4769], ["Si", 0.6667, 1.0, 0.4769], ["Si", 0.8333, 0.3333, 0.4769], ["Si", 0.0, 0.6667, 0.4769], ["Si", 0.0, 0.1667, 0.4769], ["C", 0.1667, 0.6667, 0.4635], ["C", 0.3333, 0.0, 0.4635], ["C", 0.1667, 0.1667, 0.4635], ["C", 0.3333, 0.5, 0.4635], ["C", 0.5, 0.8333, 0.4635], ["C", 0.5, 0.3333, 0.4635], ["C", 0.6667, 0.6667, 0.4635], ["C", 0.8333, 0.0, 0.4635], ["C", 0.6667, 0.1667, 0.4635], ["C", 0.8333, 0.5, 0.4635], ["C", 0.0, 0.8333, 0.4635], ["C", 0.0, 0.3333, 0.4635], ["Si", 0.1667, 0.6667, 0.4232], ["Si", 0.3333, 0.0, 0.4232], ["Si", 0.1667, 0.1667, 0.4232], ["Si", 0.3333, 0.5, 0.4232], ["Si", 0.5, 0.8333, 0.4232], ["Si", 0.5, 0.3333, 0.4232], ["Si", 0.6667, 0.6667, 0.4232], ["Si", 0.8333, 0.0, 0.4232], ["Si", 0.6667, 0.1667, 0.4232], ["Si", 0.8333, 0.5, 0.4232], ["Si", 0.0, 0.8333, 0.4232], ["Si", 0.0, 0.3333, 0.4232], ["C", 1.0, 0.5, 0.4099], ["C", 0.1667, 0.8333, 0.4099], ["C", 0.0, 0.0, 0.4099], ["C", 0.1667, 0.3333, 0.4099], ["C", 0.3333, 0.6667, 0.4099], ["C", 0.3333, 0.1667, 0.4099], ["C", 0.5, 0.5, 0.4099], ["C", 0.6667, 0.8333, 0.4099], ["C", 0.5, 1.0, 0.4099], ["C", 0.6667, 0.3333, 0.4099], ["C", 0.8333, 0.6667, 0.4099], ["C", 0.8333, 0.1667, 0.4099], ["Si", 1.0, 0.5, 0.3695], ["Si", 0.1667, 0.8333, 0.3695], ["Si", 0.0, 0.0, 0.3695], ["Si", 0.1667, 0.3333, 0.3695], ["Si", 0.3333, 0.6667, 0.3695], ["Si", 0.3333, 0.1667, 0.3695], ["Si", 0.5, 0.5, 0.3695], ["Si", 0.6667, 0.8333, 0.3695], ["Si", 0.5, 1.0, 0.3695], ["Si", 0.6667, 0.3333, 0.3695], ["Si", 0.8333, 0.6667, 0.3695], ["Si", 0.8333, 0.1667, 0.3695], ["C", 0.1667, 0.6667, 0.3561], ["C", 0.3333, 0.0, 0.3561], ["C", 0.1667, 0.1667, 0.3561], ["C", 0.3333, 0.5, 0.3561], ["C", 0.5, 0.8333, 0.3561], ["C", 0.5, 0.3333, 0.3561], ["C", 0.6667, 0.6667, 0.3561], ["C", 0.8333, 0.0, 0.3561], ["C", 0.6667, 0.1667, 0.3561], ["C", 0.8333, 0.5, 0.3561], ["C", 0.0, 0.8333, 0.3561], ["C", 0.0, 0.3333, 0.3561], ["H", 0.1667, 0.6667, 0.3333], ["H", 0.3333, 0.0, 0.3333], ["H", 0.1667, 0.1667, 0.3333], ["H", 0.3333, 0.5, 0.3333], ["H", 0.5, 0.8333, 0.3333], ["H", 0.5, 0.3333, 0.3333], ["H", 0.6667, 0.6667, 0.3333], ["H", 0.8333, 0.0, 0.3333], ["H", 0.6667, 0.1667, 0.3333], ["H", 0.8333, 0.5, 0.3333], ["H", 0.0, 0.8333, 0.3333], ["H", 0.0, 0.3333, 0.3333], ["Si", 0.9939, 0.4973, 0.9987], ["Si", 0.1682, 0.8373, 0.9987], ["Si", 0.9967, 0.9964, 0.001], ["Si", 0.1623, 0.3326, 0.9994], ["Si", 0.3381, 0.664, 0.0005], ["Si", 0.3294, 0.1652, 0.0002], ["Si", 0.4896, 0.4929, 0.0005], ["Si", 0.6673, 0.8404, 0.0006], ["Si", 0.496, 0.9971, 0.0019], ["Si", 0.6702, 0.3361, 0.9986], ["Si", 0.8243, 0.6635, 0.0], ["Si", 0.8324, 0.1673, 0.0015], ["C", 0.1671, 0.6666, 0.0103], ["C", 0.3313, 0.0002, 0.014], ["C", 0.1634, 0.1654, 0.0131], ["C", 0.3284, 0.4961, 0.0146], ["C", 0.4993, 0.8332, 0.0144], ["C", 0.4998, 0.3314, 0.0123], ["C", 0.6595, 0.6667, 0.0124], ["C", 0.8339, 0.0014, 0.0144], ["C", 0.6644, 0.1664, 0.013], ["C", 0.832, 0.502, 0.0135], ["C", 0.997, 0.829, 0.0127], ["C", 0.9971, 0.3342, 0.0134], ["Si", 0.1665, 0.6666, 0.0526], ["Si", 0.3327, 1.0, 0.0539], ["Si", 0.166, 0.1666, 0.0535], ["Si", 0.3322, 0.499, 0.0541], ["Si", 0.5001, 0.8329, 0.0541], ["Si", 0.5002, 0.3328, 0.0532], ["Si", 0.665, 0.6668, 0.0534], ["Si", 0.8336, 0.0003, 0.0542], ["Si", 0.6662, 0.1671, 0.0536], ["Si", 0.8332, 0.5003, 0.0535], ["Si", 0.9997, 0.832, 0.0534], ["Si", 0.9996, 0.3337, 0.0536], ["C", 0.1667, 0.5, 0.067], ["C", 0.3333, 0.8333, 0.067], ["C", 0.1667, 1.0, 0.067], ["C", 0.3333, 0.3333, 0.067], ["C", 0.5, 0.6667, 0.067], ["C", 0.5, 0.1667, 0.067], ["C", 0.6667, 0.5, 0.067], ["C", 0.8333, 0.8333, 0.067], ["C", 0.6667, 1.0, 0.067], ["C", 0.8333, 0.3333, 0.067], ["C", 0.0, 0.6667, 0.067], ["C", 0.0, 0.1667, 0.067], ["Si", 0.1667, 0.5, 0.1074], ["Si", 0.3333, 0.8333, 0.1074], ["Si", 0.1667, 1.0, 0.1074], ["Si", 0.3333, 0.3333, 0.1074], ["Si", 0.5, 0.6667, 0.1074], ["Si", 0.5, 0.1667, 0.1074], ["Si", 0.6667, 0.5, 0.1074], ["Si", 0.8333, 0.8333, 0.1074], ["Si", 0.6667, 1.0, 0.1074], ["Si", 0.8333, 0.3333, 0.1074], ["Si", 0.0, 0.6667, 0.1074], ["Si", 0.0, 0.1667, 0.1074], ["C", 0.1667, 0.6667, 0.1208], ["C", 0.3333, 0.0, 0.1208], ["C", 0.1667, 0.1667, 0.1208], ["C", 0.3333, 0.5, 0.1208], ["C", 0.5, 0.8333, 0.1208], ["C", 0.5, 0.3333, 0.1208], ["C", 0.6667, 0.6667, 0.1208], ["C", 0.8333, 0.0, 0.1208], ["C", 0.6667, 0.1667, 0.1208], ["C", 0.8333, 0.5, 0.1208], ["C", 0.0, 0.8333, 0.1208], ["C", 0.0, 0.3333, 0.1208], ["Si", 0.1667, 0.6667, 0.1611], ["Si", 0.3333, 0.0, 0.1611], ["Si", 0.1667, 0.1667, 0.1611], ["Si", 0.3333, 0.5, 0.1611], ["Si", 0.5, 0.8333, 0.1611], ["Si", 0.5, 0.3333, 0.1611], ["Si", 0.6667, 0.6667, 0.1611], ["Si", 0.8333, 0.0, 0.1611], ["Si", 0.6667, 0.1667, 0.1611], ["Si", 0.8333, 0.5, 0.1611], ["Si", 0.0, 0.8333, 0.1611], ["Si", 0.0, 0.3333, 0.1611], ["C", 1.0, 0.5, 0.1744], ["C", 0.1667, 0.8333, 0.1744], ["C", 0.0, 0.0, 0.1744], ["C", 0.1667, 0.3333, 0.1744], ["C", 0.3333, 0.6667, 0.1744], ["C", 0.3333, 0.1667, 0.1744], ["C", 0.5, 0.5, 0.1744], ["C", 0.6667, 0.8333, 0.1744], ["C", 0.5, 1.0, 0.1744], ["C", 0.6667, 0.3333, 0.1744], ["C", 0.8333, 0.6667, 0.1744], ["C", 0.8333, 0.1667, 0.1744], ["Si", 1.0, 0.5, 0.2147], ["Si", 0.1667, 0.8333, 0.2147], ["Si", 0.0, 0.0, 0.2147], ["Si", 0.1667, 0.3333, 0.2147], ["Si", 0.3333, 0.6667, 0.2147], ["Si", 0.3333, 0.1667, 0.2147], ["Si", 0.5, 0.5, 0.2147], ["Si", 0.6667, 0.8333, 0.2147], ["Si", 0.5, 1.0, 0.2147], ["Si", 0.6667, 0.3333, 0.2147], ["Si", 0.8333, 0.6667, 0.2147], ["Si", 0.8333, 0.1667, 0.2147], ["C", 0.1667, 0.6667, 0.2282], ["C", 0.3333, 0.0, 0.2282], ["C", 0.1667, 0.1667, 0.2282], ["C", 0.3333, 0.5, 0.2282], ["C", 0.5, 0.8333, 0.2282], ["C", 0.5, 0.3333, 0.2282], ["C", 0.6667, 0.6667, 0.2282], ["C", 0.8333, 0.0, 0.2282], ["C", 0.6667, 0.1667, 0.2282], ["C", 0.8333, 0.5, 0.2282], ["C", 0.0, 0.8333, 0.2282], ["C", 0.0, 0.3333, 0.2282], ["H", 0.1667, 0.6667, 0.251], ["H", 0.3333, 0.0, 0.251], ["H", 0.1667, 0.1667, 0.251], ["H", 0.3333, 0.5, 0.251], ["H", 0.5, 0.8333, 0.251], ["H", 0.5, 0.3333, 0.251], ["H", 0.6667, 0.6667, 0.251], ["H", 0.8333, 0.0, 0.251], ["H", 0.6667, 0.1667, 0.251], ["H", 0.8333, 0.5, 0.251], ["H", 0.0, 0.8333, 0.251], ["H", 0.0, 0.3333, 0.251], ["Si", 0.4203, 0.5708, 0.9452], ["Si", 0.1326, 0.6439, 0.8103], ["O", 0.4233, 0.5882, 0.7407], ["O", 0.5255, 0.747, 0.6612], ["O", 0.4137, 0.2096, 0.8749], ["O", 0.2124, 0.325, 0.7614], ["O", 0.3251, 0.3945, 0.8583], ["O", 0.0465, 0.6782, 0.723], ["O", 0.5764, 0.6521, 0.9287], ["O", 0.9, 0.4882, 0.8672], ["Si", 0.1752, 0.1151, 0.8191], ["Si", 0.4707, 0.9575, 0.9336], ["O", 0.0891, 0.1887, 0.8359], ["Sm", 0.0393, 0.3175, 0.926], ["O", 0.7918, 0.2174, 0.7642], ["O", 0.6523, 0.2891, 0.7156], ["Si", 0.3169, 0.6693, 0.8983], ["O", 0.3744, 0.6614, 0.9665], ["O", 0.5076, 0.542, 0.6197], ["O", 0.6358, 0.02, 0.923], ["O", 0.2968, 0.7185, 0.8239], ["Si", 0.1616, 0.7584, 0.7491], ["O", 0.9827, 0.9764, 0.9666], ["O", 0.7768, 0.0156, 0.8151], ["O", 0.4293, 0.3395, 0.7319], ["O", 0.0404, 0.3322, 0.6642], ["O", 0.1413, 0.6514, 0.7758], ["Si", 0.7833, 0.2713, 0.7013], ["O", 0.9295, 0.4191, 0.7081], ["O", 0.6837, 0.8745, 0.9654], ["O", 0.6898, 0.4823, 0.6625], ["Si", 0.416, 0.9814, 0.7219], ["O", 0.9706, 0.6274, 0.6691], ["O", 0.3039, 0.0211, 0.7078], ["O", 0.7874, 0.2351, 0.8441], ["O", 0.7952, 0.6487, 0.9654], ["O", 0.9889, 0.9874, 0.6206], ["Si", 0.0018, 0.8164, 0.8414], ["O", 0.0531, 0.0472, 0.6939], ["O", 0.758, 0.806, 0.7819], ["O", 0.8477, 0.6395, 0.6179], ["Si", 0.9653, 0.9501, 0.9324], ["O", 0.3887, 0.0423, 0.9239], ["O", 0.9621, 0.6014, 0.9214], ["O", 0.1855, 0.5861, 0.6887], ["O", 0.2176, 0.3674, 0.7092], ["Sm", 0.6414, 0.3188, 0.8845], ["O", 0.4225, 0.7054, 0.8716], ["O", 0.7452, 0.2659, 0.6668], ["Si", 0.0056, 0.6285, 0.8886], ["O", 0.1438, 0.3248, 0.6165], ["O", 0.7061, 0.8605, 0.6195], ["O", 0.4988, 0.9958, 0.6182], ["Si", 0.944, 0.3886, 0.848], ["O", 0.4784, 0.1863, 0.6627], ["O", 0.7053, 0.5567, 0.7313], ["O", 0.1595, 0.339, 0.9653], ["O", 0.8871, 0.0467, 0.9247], ["Sm", 0.1887, 0.1028, 0.7377], ["Si", 0.0059, 0.3273, 0.6304], ["Si", 0.4537, 0.7797, 0.8405], ["O", 0.141, 0.9744, 0.8381], ["O", 0.3475, 0.2295, 0.8206], ["Si", 0.8326, 0.4482, 0.9401], ["O", 0.5949, 0.1241, 0.8029], ["O", 0.3392, 0.6566, 0.6192], ["O", 0.8496, 0.7936, 0.9202], ["Si", 0.4267, 0.3212, 0.85], ["O", 0.8302, 0.1601, 0.966], ["O", 0.3157, 0.1526, 0.9654], ["Sm", 0.86, 0.7792, 0.7448], ["O", 0.1253, 0.2191, 0.8961], ["O", 0.8392, 0.7752, 0.6599], ["O", 0.056, 0.3676, 0.8674], ["O", 0.7032, 0.4915, 0.9215], ["O", 0.3169, 0.1786, 0.6184], ["O", 0.8546, 0.1839, 0.6189], ["O", 0.8368, 0.0094, 0.6652], ["Si", 0.8366, 0.6265, 0.6519], ["Si", 0.629, 0.3143, 0.6525], ["O", 0.8171, 0.1409, 0.7058], ["O", 0.3786, 0.7993, 0.9206], ["Si", 0.3279, 0.42, 0.7376], ["Si", 0.8936, 0.0317, 0.7035], ["Si", 0.1546, 0.2862, 0.8652], ["O", 0.0305, 0.468, 0.8186], ["O", 0.7609, 0.863, 0.7119], ["Si", 0.1907, 0.4373, 0.6811], ["O", 0.9987, 0.7609, 0.8738], ["O", 0.5445, 0.9576, 0.8458], ["Si", 0.6327, 0.1886, 0.7704], ["O", 0.4992, 0.0688, 0.7506], ["O", 0.0351, 0.7122, 0.8208], ["Sm", 0.5225, 0.7548, 0.7089], ["O", 0.9699, 0.4797, 0.964], ["O", 0.5704, 0.7492, 0.8244], ["O", 0.4581, 0.4705, 0.9658], ["O", 0.8527, 0.8183, 0.8343], ["Si", 0.0312, 0.5787, 0.6958], ["O", 0.488, 0.9779, 0.9675], ["O", 0.5172, 0.9611, 0.6989], ["O", 0.1033, 0.0743, 0.7884], ["Si", 0.4324, 0.6115, 0.6399], ["Si", 0.7241, 0.6439, 0.9339], ["Sm", 0.9798, 0.1952, 0.7775], ["Si", 0.6054, 0.3877, 0.736], ["Si", 0.7507, 0.0188, 0.9454], ["O", 0.3312, 0.4824, 0.662], ["Si", 0.2521, 0.0163, 0.9438], ["O", 0.6183, 0.3336, 0.768], ["O", 0.1743, 0.8589, 0.6217], ["O", 0.9988, 0.4682, 0.619], ["Sm", 0.2378, 0.0365, 0.6544], ["O", 0.9537, 0.0592, 0.7395], ["O", 0.5986, 0.4318, 0.8491], ["Si", 0.8459, 0.906, 0.6411], ["O", 0.1261, 0.9969, 0.9221], ["O", 0.1138, 0.8748, 0.7569], ["O", 0.3225, 0.8146, 0.7359], ["O", 0.6641, 0.3241, 0.6188], ["Si", 0.7396, 0.8395, 0.8139], ["O", 0.6959, 0.3515, 0.9643], ["O", 0.164, 0.6417, 0.8862], ["O", 0.1858, 0.8681, 0.9637], ["Si", 0.6753, 0.0819, 0.8266], ["O", 0.3015, 0.5318, 0.9182], ["O", 0.8257, 0.3252, 0.9183], ["Sm", 0.6238, 0.0103, 0.6541]]}, "definitions": "The barrier for holes is the channel's valence edge less the insulator's, and that for electrons is the insulator's conduction edge less the channel's. By our own rule, the glass's valence edge passes over one filled level for every 20 anions, which in oxides usually puts it 0.2 to 0.7 eV under the highest, and with nitrogen can put it further. Its conduction edge passes over up to as many empty levels that are spread over fewer than ten atoms.", "run_times": ["r²SCAN and HSE06 on the channel's crystal in our DFT code (8 atoms): 8 s on 16 vCPUs (Intel Xeon).", "melt, quench and vibrations of the glass with PET-MAD, 6 runs (116 atoms): 2,537 to 2,732 s each on 4 vCPUs (AMD EPYC).", "r²SCAN relaxation of the glass in our DFT code, 6 runs (116 atoms): 136 to 487 s each on 16 vCPUs (AMD EPYC, Intel Xeon).", "levels of the glass in our DFT code, once with HSE06 and twice with dielectric-dependent PBE0, 6 runs (116 atoms): 236 to 790 s each on 16 vCPUs (AMD EPYC, Intel Xeon).", "melt and quench of the insulator on the channel with PET-MAD, 10 runs (296 atoms): 778 to 2,028 s each on 16 vCPUs (AMD EPYC, Intel Xeon).", "r²SCAN relaxation of the stack in our DFT code, 10 runs (392 atoms): 199 to 335 s each on 16 vCPUs (AMD EPYC, Intel Xeon)."]}